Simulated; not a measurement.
{"series": "CH3C(CH3)O*, on the clean faces of conductors", "what_changes": "the face", "about": "These values are gathered from the members' own records, and the series may have further members that aren't given here. A pair of members is compared in the methods that have both. The methods disagree on it if two put it in opposite orders, each by more than any stated margin, and it's otherwise too close to tell if one is within that margin. Signs are counted likewise. A percentage is null where the mean size is within the margin. Agreement between methods doesn't show that they're right.", "quantities": [{"quantity": "the energy of CH3C(CH3)O(g) → CH3C(CH3)O*, in eV", "methods_and_checks": ["Plane-wave PAW DFT. rev-vdW-DF2 made the structures and vibrations, from starts that learned potentials proposed, and r²SCAN+rVV10, optB88-vdW and RPBE are single points on those structures. optB88-vdW is close kin to rev-vdW-DF2, so their agreement shows little, and RPBE has no dispersion, so it binds large fragments too weakly. A star marks what is adsorbed. Each fragment is alone in its cell on a clean face, where a film that grows is crowded and rough. Energies are electronic, with no zero-point energy unless they say so. Against 9 binding energies of H, O and small molecules on Ru, Rh and Ir, derived from measurements, the mean absolute error was 0.33 eV (29% of the mean size) in rev-vdW-DF2, 0.49 (43%) in r²SCAN+rVV10, 0.33 (29%) in optB88-vdW and 0.29 (25%) in RPBE. In rev-vdW-DF2, all of them were too strong. RPBE's error is mostly that of NH₃ and two alkanes, which it binds too weakly or not at all. In rev-vdW-DF2, 7 differences between them of over 0.2 eV (0.61 on average) were 25% off, and 100% had the right sign. So rev-vdW-DF2 missed our pass mark (0.2 eV and 25%, with differences under 50% off and 85% right in sign). Trends between faces are barely tested. No measured case had a halogen, a precursor or a large ligand, or was on Mo or a compound."], "members": [{"member": "Al₃Ti(110)", "rev-vdW-DF2": -1.19, "r²SCAN+rVV10": -1.22, "optB88-vdW": -1.33, "RPBE": -0.09}, {"member": "C49-TiSi₂(021)", "note": "It moves an atom of the slab by 0.86 Å, so it doesn't simply lie on the face as that was cut.", "rev-vdW-DF2": -1.5, "r²SCAN+rVV10": -1.57, "optB88-vdW": -1.57, "RPBE": -0.41}, {"member": "C54-TiSi₂(111)", "rev-vdW-DF2": -1.17, "r²SCAN+rVV10": -1.24, "optB88-vdW": -1.22, "RPBE": -0.1}, {"member": "C54-TiSi₂(131)", "rev-vdW-DF2": -2.02, "r²SCAN+rVV10": -2.11, "optB88-vdW": -2.1, "RPBE": -0.98}, {"member": "Co(0001)", "rev-vdW-DF2": -0.92, "r²SCAN+rVV10": -1.22, "optB88-vdW": -0.93, "RPBE": 0.34}, {"member": "Cu(111)", "rev-vdW-DF2": -0.45, "r²SCAN+rVV10": -0.64, "optB88-vdW": -0.52, "RPBE": 0.22}, {"member": "Ir(111)", "rev-vdW-DF2": -0.82, "r²SCAN+rVV10": -1.09, "optB88-vdW": -0.81, "RPBE": 0.49}, {"member": "Mo(110)", "rev-vdW-DF2": -1.91, "r²SCAN+rVV10": -2.15, "optB88-vdW": -1.95, "RPBE": -0.7}, {"member": "Ni(111)", "rev-vdW-DF2": -0.79, "r²SCAN+rVV10": -1.1, "optB88-vdW": -0.83, "RPBE": 0.46}, {"member": "Pt(111)", "rev-vdW-DF2": -0.67, "r²SCAN+rVV10": -0.88, "optB88-vdW": -0.72, "RPBE": 0.15}, {"member": "Rh(111)", "rev-vdW-DF2": -0.91, "r²SCAN+rVV10": -1.21, "optB88-vdW": -0.93, "RPBE": 0.37}, {"member": "Ru(0001)", "rev-vdW-DF2": -1.09, "r²SCAN+rVV10": -1.31, "optB88-vdW": -1.08, "RPBE": 0.22}, {"member": "TiN(100)", "rev-vdW-DF2": -0.96, "r²SCAN+rVV10": -1.32, "optB88-vdW": -1.14, "RPBE": 0.02}, {"member": "Ti₅Si₃(0001)", "note": "It has no spin in r²SCAN+rVV10, which would make the slab a stronger magnet. Its energy includes rev-vdW-DF2's change with spin less the clean slab's, of -0.03 eV. It had the program's warning on its electronic state: unconfirmed state.", "rev-vdW-DF2": -2.72, "r²SCAN+rVV10": -2.88, "optB88-vdW": -2.76, "RPBE": -1.5}, {"member": "W(110)", "rev-vdW-DF2": -1.96, "r²SCAN+rVV10": -2.25, "optB88-vdW": -1.97, "RPBE": -0.73}, {"member": "γ-TiAl(110)", "rev-vdW-DF2": -1.57, "r²SCAN+rVV10": -1.6, "optB88-vdW": -1.7, "RPBE": -0.31}], "agreement": {"margin": 0.05, "all methods but RPBE": {"on_each_member's_sign": {"agree": 16, "disagree": 0}, "on_each_pair's_order": {"agree": 102, "disagree": 6, "too_close_to_tell": 12}}, "all methods": {"on_each_member's_sign": {"agree": 8, "disagree": 7, "too_close_to_tell": 1}, "on_each_pair's_order": {"agree": 92, "disagree": 16, "too_close_to_tell": 12}}, "r²SCAN+rVV10 against rev-vdW-DF2": {"on_each_member's_sign": {"agree": 16, "disagree": 0}, "on_each_pair's_order": {"agree": 102, "disagree": 5, "too_close_to_tell": 13}, "mean_difference": -0.196, "mean_absolute_difference_as_percent_of_the_mean_size": 15.2, "mean_absolute_difference_in_changes_between_members_as_percent_of_their_mean_size": 18.5}, "optB88-vdW against rev-vdW-DF2": {"on_each_member's_sign": {"agree": 16, "disagree": 0}, "on_each_pair's_order": {"agree": 113, "disagree": 1, "too_close_to_tell": 6}, "mean_difference": -0.0569, "mean_absolute_difference_as_percent_of_the_mean_size": 4.6, "mean_absolute_difference_in_changes_between_members_as_percent_of_their_mean_size": 8.8}, "RPBE against rev-vdW-DF2": {"on_each_member's_sign": {"agree": 8, "disagree": 7, "too_close_to_tell": 1}, "on_each_pair's_order": {"agree": 102, "disagree": 11, "too_close_to_tell": 7}, "mean_difference": 1.13, "mean_absolute_difference_as_percent_of_the_mean_size": 87.7, "mean_absolute_difference_in_changes_between_members_as_percent_of_their_mean_size": 28.8}}}]}